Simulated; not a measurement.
{"formula": "CaZrRh4", "space_group": "F-43m", "property": "relaxed structure and formation energy", "method": {"name": "r²SCAN", "program": "dft", "known_error": "On alloys and other crystals with few anions or none in our tests, it missed measured formation enthalpies by 0.05 eV per atom and volumes by 1.5% on average. Its competing phases and elements may have used any of our builds. Put on one zero, their energies agreed within 0.13 meV per atom in nine of ten, but about one magnetic run in fifty ended in another state."}, "notes": ["A learned potential took the relaxation's first steps, and DFT finished it. No distortion of lower symmetry was looked for, except any that an order of spins or orbitals brings, so the crystal may be unstable against one.", "The hull is built from a list of measured and predicted phases of these elements, in the same method. Most of those were relaxed by a learned potential and then loosely by DFT, which in a few left the potential's cell as it was.", "In our tests the cohesive energies of 22 transition metals missed by 0.4 eV per atom on average, and a compound carries its elements' errors in proportion.", "The states at the Fermi level are averaged over about 0.1 eV.", "The formation energy is relative to fcc Ca, ω-Zr (lower in r²SCAN than its usual form) and fcc Rh.", "Our list of phases has no other structure of this formula, so none was compared."], "values": {"formation_energy_eV_per_atom": -0.548, "energy_above_hull_meV_per_atom": 91, "cohesive_energy_eV_per_atom": 5.47, "band_gap_eV": 0.0, "states_at_fermi_level_per_eV_per_atom": 0.52, "unenhanced_sommerfeld_coefficient_mJ_per_K2_per_mol_of_atoms": 1.23, "density_g_per_cm3": 8.94, "volume_Å3_per_atom": 16.81, "magnetic_order": "none", "dimensions_of_bonding": 3, "is_polar": false, "nearest_neighbours_Å": {"Rh–Rh": 2.61, "Ca–Rh": 3.06, "Zr–Rh": 3.06}, "neighbours": {"Ca": "12 Rh at 3.06 Å and 4 Zr at 3.20 Å", "Zr": "12 Rh at 3.06 Å and 4 Ca at 3.20 Å", "Rh": "6 Rh (3 at 2.61 and 3 at 2.62 Å), 3 Zr at 3.06 Å and 3 Ca at 3.06 Å [icosahedron]"}, "lowest_mixture_of_other_formulas": [{"formula": "ZrRh3", "space_group": "Pm-3m", "share_of_atoms": 0.444, "formation_energy_eV_per_atom": -0.74, "structure_is_from": "the Materials Project"}, {"formula": "CaRh2", "space_group": "P6_3/mmc", "share_of_atoms": 0.333, "formation_energy_eV_per_atom": -0.448, "structure_is_by_analogy": true}, {"formula": "CaZrRh2", "space_group": "P4/mmm", "share_of_atoms": 0.222, "formation_energy_eV_per_atom": -0.724, "structure_is_from": "Alexandria"}], "energy_above_that_mixture_meV_per_atom": 91}, "structure": {"cell": {"a": 7.39}, "sites": [["Ca", "4a", 0, 0, 0], ["Zr", "4c", 0.25, 0.25, 0.25], ["Rh", "16e", 0.6249, 0.6249, 0.6249]], "relaxed_in": "r²SCAN", "before_relaxation": {"source": "a calculated one from the Alexandria database", "space_group": "F-43m", "cell": {"a": 7.455}, "sites": [["Ca", "4a", 0, 0, 0], ["Zr", "4c", 0.25, 0.25, 0.25], ["Rh", "16e", 0.6248, 0.6248, 0.6248]]}}, "notes_on_the_results": {"notes": ["No lower state came from starting with parallel spins."]}, "run_times": {"relaxation_and_ground_state": ["The learned potential PET-MAD, first guess at the structure, which DFT may not use (6 atoms): 11 s on 4 vCPUs (Intel Xeon).", "r²SCAN single point, 5 runs (6 atoms): from 3 s (5×5×5 k-mesh, spin-polarised) to 4 s (7×7×7 k-mesh, spin-polarised, light settings) on 4 vCPUs (AMD EPYC), summing to 17 s.", "r²SCAN relaxation (6 atoms, 7×7×7 k-mesh, 4 steps): 4 s on 4 vCPUs (AMD EPYC).", "r²SCAN single point with band energies (6 atoms, 432 k-points, bands at 96 k-points): 6 s on 4 vCPUs (AMD EPYC).", "Together these used 2.5 vCPU-minutes."]}}